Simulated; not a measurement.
{"material": "amorphous Zr₀.₈Dy₀.₂O₁.₉ on GaN", "family": "amorphous insulators on GaN and silicon carbide", "design": {"channel": "GaN", "host": "Zr", "guest": "Dy", "share": 0.2, "nitrogen": 0}, "what": "one periodic stack of amorphous Zr₀.₈Dy₀.₂O₁.₉ and GaN(0001), with two interfaces", "formula": "Dy8Ga120Zr32H18N120O85", "method": "Quenched from the melt with the learned potential PET-MAD, and partly relaxed in r²SCAN (our DFT code) with the channel's inner planes held. The barriers use this stack's line-up, HSE06 edges for the channel, and dielectric-dependent PBE0 edges for the vibrating glass. The channel is two mirrored halves, whose backs are capped with hydrogen and face each other across a gap.", "check_against_measurements": {"summary": "Barriers for holes were compared with 18 photoemission values from three groups, mostly of simple oxides on GaN. A change of insulator within one group's values was 0.63 eV off, against 1.03 eV for predicting no change, but among the metal oxides alone it was hardly better than predicting no change. Barriers for electrons failed the same check (1.6 eV off, no better than no change), and oxynitrides, the interface's own dipole and the other properties are unchecked.", "properties": {"barrier for holes": {"bar": "missed, with an error in a change of 0.63 eV, where 0.5 was allowed and predicting no change gives 1.03", "least_change_taken_as_resolved": "0.65 eV"}}, "failed": {"barrier for electrons": "an error in a change of 1.63 eV, against a bar of 0.50 and 1.60 for predicting no change"}}, "known_limit": "Against 12 measured cases on GaN and SiC, ten of this method's conduction edges were within about 0.8 eV, as often high as low. MgO's was about 3 eV too low, and that of an oxide of Al and Ti 1.5 eV too high. So a change in the barrier for electrons between insulators was no better than predicting none. Where our DFT code holds a lanthanide's 4f shell in the core, it uses pslibrary's PAW files with an added f projector. That projector was set by agreement with VASP, so a repeat in VASP isn't wholly independent.", "caveats": ["The learned potential treated Dy as Y. DFT has Dy with its 4f shell in the core, so the edges leave out any 4f levels.", "By our own rule, a cell is partly crystallised if its cations' strongest Bragg peak is over half a perfect crystal's. Glassy ones have 0.15 to 0.4 of it, and some lie between.", "The hybrid's gaps of these glasses can miss those of real films by about 2 eV either way. Silica's is 9.9 eV against a measured 8.9 (Afanas'ev and Stesmans, 2000), and MgO's barriers on GaN are 2.3 eV for holes and 0.1 for electrons, against a measured 1.2 and 2.8 (Supardan and colleagues, 2019)."], "against_photoemission": "This very pair wasn't compared. In the check's ZrO₂ on GaN, the insulator's conduction edge over the channel's valence edge is 0.32 eV below one group's measured value, and the barrier for holes is 0.75 eV above one group's measured value. This design may miss by another amount.", "quench_ps": 13.8, "partly_crystallised": false, "strongest_bragg_peak_of_the_cations": 0.251, "barriers_ev": {"electrons": 1.176, "holes": 1.238}, "r2scan_gap_at_one_k_point_ev": 2.406, "largest_force_left_ev_angstrom": 0.086, "structure_from_learned_potential": {"lattice_angstrom": [[9.567, 5.524, 0.0], [-9.567, 5.524, 0.0], [0.0, 0.0, 47.061]], "sites_fractional": [["Ga", 0.0002, 0.5049, 0.5955], ["Ga", 0.1656, 0.8369, 0.5953], ["Ga", 0.9974, 0.9995, 0.5978], ["Ga", 0.1691, 0.343, 0.5983], ["Ga", 0.3304, 0.672, 0.5957], ["Ga", 0.329, 0.1678, 0.5956], ["Ga", 0.499, 0.5024, 0.5945], ["Ga", 0.6629, 0.8383, 0.5951], ["Ga", 0.4975, 0.0045, 0.5953], ["Ga", 0.6624, 0.3347, 0.595], ["Ga", 0.8301, 0.6692, 0.5964], ["Ga", 0.8297, 0.1711, 0.5975], ["N", 0.1651, 0.6708, 0.5818], ["N", 0.3307, 0.0031, 0.582], ["N", 0.1619, 0.1704, 0.584], ["N", 0.3325, 0.5053, 0.5825], ["N", 0.4964, 0.8363, 0.582], ["N", 0.4957, 0.3338, 0.5818], ["N", 0.6639, 0.6706, 0.5822], ["N", 0.8338, 0.0051, 0.5834], ["N", 0.6661, 0.1703, 0.582], ["N", 0.8309, 0.5028, 0.5828], ["N", 0.9982, 0.8359, 0.5827], ["N", 0.9994, 0.3362, 0.5835], ["Ga", 0.1666, 0.6672, 0.5407], ["Ga", 0.3331, 0.0004, 0.5408], ["Ga", 0.1655, 0.1672, 0.5418], ["Ga", 0.3327, 0.5003, 0.5411], ["Ga", 0.4994, 0.8334, 0.5408], ["Ga", 0.4994, 0.333, 0.5406], ["Ga", 0.6665, 0.6673, 0.5409], ["Ga", 0.8341, 0.0012, 0.5416], ["Ga", 0.6672, 0.1671, 0.5409], ["Ga", 0.8332, 0.5006, 0.5412], ["Ga", 0.9998, 0.8339, 0.5412], ["Ga", 0.0001, 0.3333, 0.5417], ["N", 0.0, 0.5, 0.5274], ["N", 0.1667, 0.8333, 0.5274], ["N", 0.0, 0.0, 0.5274], ["N", 0.1667, 0.3333, 0.5274], ["N", 0.3333, 0.6667, 0.5274], ["N", 0.3333, 0.1667, 0.5274], ["N", 0.5, 0.5, 0.5274], ["N", 0.6667, 0.8333, 0.5274], ["N", 0.5, 0.0, 0.5274], ["N", 0.6667, 0.3333, 0.5274], ["N", 0.8333, 0.6667, 0.5274], ["N", 0.8333, 0.1667, 0.5274], ["Ga", 0.0, 0.5, 0.4858], ["Ga", 0.1667, 0.8333, 0.4858], ["Ga", 0.0, 0.0, 0.4858], ["Ga", 0.1667, 0.3333, 0.4858], ["Ga", 0.3333, 0.6667, 0.4858], ["Ga", 0.3333, 0.1667, 0.4858], ["Ga", 0.5, 0.5, 0.4858], ["Ga", 0.6667, 0.8333, 0.4858], ["Ga", 0.5, 0.0, 0.4858], ["Ga", 0.6667, 0.3333, 0.4858], ["Ga", 0.8333, 0.6667, 0.4858], ["Ga", 0.8333, 0.1667, 0.4858], ["N", 0.1667, 0.6667, 0.4722], ["N", 0.3333, 1.0, 0.4722], ["N", 0.1667, 0.1667, 0.4722], ["N", 0.3333, 0.5, 0.4722], ["N", 0.5, 0.8333, 0.4722], ["N", 0.5, 0.3333, 0.4722], ["N", 0.6667, 0.6667, 0.4722], ["N", 0.8333, 1.0, 0.4722], ["N", 0.6667, 0.1667, 0.4722], ["N", 0.8333, 0.5, 0.4722], ["N", 0.0, 0.8333, 0.4722], ["N", 1.0, 0.3333, 0.4722], ["Ga", 0.1667, 0.6667, 0.4306], ["Ga", 0.3333, 1.0, 0.4306], ["Ga", 0.1667, 0.1667, 0.4306], ["Ga", 0.3333, 0.5, 0.4306], ["Ga", 0.5, 0.8333, 0.4306], ["Ga", 0.5, 0.3333, 0.4306], ["Ga", 0.6667, 0.6667, 0.4306], ["Ga", 0.8333, 1.0, 0.4306], ["Ga", 0.6667, 0.1667, 0.4306], ["Ga", 0.8333, 0.5, 0.4306], ["Ga", 0.0, 0.8333, 0.4306], ["Ga", 1.0, 0.3333, 0.4306], ["N", 0.0, 0.5, 0.417], ["N", 0.1667, 0.8333, 0.417], ["N", 0.0, 0.0, 0.417], ["N", 0.1667, 0.3333, 0.417], ["N", 0.3333, 0.6667, 0.417], ["N", 0.3333, 0.1667, 0.417], ["N", 0.5, 0.5, 0.417], ["N", 0.6667, 0.8333, 0.417], ["N", 0.5, 0.0, 0.417], ["N", 0.6667, 0.3333, 0.417], ["N", 0.8333, 0.6667, 0.417], ["N", 0.8333, 0.1667, 0.417], ["Ga", 0.0, 0.5, 0.3754], ["Ga", 0.1667, 0.8333, 0.3754], ["Ga", 0.0, 0.0, 0.3754], ["Ga", 0.1667, 0.3333, 0.3754], ["Ga", 0.3333, 0.6667, 0.3754], ["Ga", 0.3333, 0.1667, 0.3754], ["Ga", 0.5, 0.5, 0.3754], ["Ga", 0.6667, 0.8333, 0.3754], ["Ga", 0.5, 0.0, 0.3754], ["Ga", 0.6667, 0.3333, 0.3754], ["Ga", 0.8333, 0.6667, 0.3754], ["Ga", 0.8333, 0.1667, 0.3754], ["N", 0.1667, 0.6667, 0.3618], ["N", 0.3333, 1.0, 0.3618], ["N", 0.1667, 0.1667, 0.3618], ["N", 0.3333, 0.5, 0.3618], ["N", 0.5, 0.8333, 0.3618], ["N", 0.5, 0.3333, 0.3618], ["N", 0.6667, 0.6667, 0.3618], ["N", 0.8333, 1.0, 0.3618], ["N", 0.6667, 0.1667, 0.3618], ["N", 0.8333, 0.5, 0.3618], ["N", 0.0, 0.8333, 0.3618], ["N", 1.0, 0.3333, 0.3618], ["H", 0.3333, 1.0, 0.3402], ["H", 0.1667, 0.1667, 0.3402], ["H", 0.3333, 0.5, 0.3402], ["H", 0.5, 0.8333, 0.3402], ["H", 0.6667, 0.6667, 0.3402], ["H", 0.6667, 0.1667, 0.3402], ["H", 0.8333, 0.5, 0.3402], ["H", 0.0, 0.8333, 0.3402], ["H", 1.0, 0.3333, 0.3402], ["Ga", 0.9989, 0.4982, 0.9997], ["Ga", 0.168, 0.8322, 0.9974], ["Ga", 0.9997, 0.9994, 0.9992], ["Ga", 0.169, 0.3301, 0.001], ["Ga", 0.3339, 0.6652, 0.0011], ["Ga", 0.3323, 0.1636, 0.0023], ["Ga", 0.4978, 0.496, 0.0003], ["Ga", 0.6659, 0.8276, 0.0014], ["Ga", 0.5002, 0.0016, 0.0009], ["Ga", 0.6668, 0.333, 0.0015], ["Ga", 0.8332, 0.6646, 0.9993], ["Ga", 0.8338, 0.1663, 0.0002], ["N", 0.1654, 0.6661, 0.013], ["N", 0.3306, 0.9953, 0.0141], ["N", 0.1642, 0.1621, 0.0143], ["N", 0.3331, 0.4989, 0.0143], ["N", 0.501, 0.8338, 0.0136], ["N", 0.4991, 0.3308, 0.0146], ["N", 0.667, 0.6621, 0.0142], ["N", 0.8339, 0.998, 0.0136], ["N", 0.6675, 0.1659, 0.0141], ["N", 0.8342, 0.5, 0.0137], ["N", 0.0009, 0.8329, 0.0121], ["N", 0.0014, 0.3324, 0.0134], ["Ga", 0.1662, 0.667, 0.0546], ["Ga", 0.3324, 0.9985, 0.0553], ["Ga", 0.1658, 0.1657, 0.0555], ["Ga", 0.3336, 0.4999, 0.0554], ["Ga", 0.5003, 0.8336, 0.0552], ["Ga", 0.5001, 0.3335, 0.0556], ["Ga", 0.6671, 0.6658, 0.0553], ["Ga", 0.834, 0.9999, 0.055], ["Ga", 0.667, 0.1664, 0.0554], ["Ga", 0.8339, 0.5005, 0.0551], ["Ga", 0.0006, 0.8335, 0.0542], ["Ga", 0.0002, 0.3334, 0.0549], ["N", 0.0, 0.5, 0.0688], ["N", 0.1667, 0.8333, 0.0688], ["N", 0.0, 0.0, 0.0688], ["N", 0.1667, 0.3333, 0.0688], ["N", 0.3333, 0.6667, 0.0688], ["N", 0.3333, 0.1667, 0.0688], ["N", 0.5, 0.5, 0.0688], ["N", 0.6667, 0.8333, 0.0688], ["N", 0.5, 0.0, 0.0688], ["N", 0.6667, 0.3333, 0.0688], ["N", 0.8333, 0.6667, 0.0688], ["N", 0.8333, 0.1667, 0.0688], ["Ga", 0.0, 0.5, 0.1104], ["Ga", 0.1667, 0.8333, 0.1104], ["Ga", 0.0, 0.0, 0.1104], ["Ga", 0.1667, 0.3333, 0.1104], ["Ga", 0.3333, 0.6667, 0.1104], ["Ga", 0.3333, 0.1667, 0.1104], ["Ga", 0.5, 0.5, 0.1104], ["Ga", 0.6667, 0.8333, 0.1104], ["Ga", 0.5, 0.0, 0.1104], ["Ga", 0.6667, 0.3333, 0.1104], ["Ga", 0.8333, 0.6667, 0.1104], ["Ga", 0.8333, 0.1667, 0.1104], ["N", 0.1667, 0.6667, 0.124], ["N", 0.3333, 1.0, 0.124], ["N", 0.1667, 0.1667, 0.124], ["N", 0.3333, 0.5, 0.124], ["N", 0.5, 0.8333, 0.124], ["N", 0.5, 0.3333, 0.124], ["N", 0.6667, 0.6667, 0.124], ["N", 0.8333, 1.0, 0.124], ["N", 0.6667, 0.1667, 0.124], ["N", 0.8333, 0.5, 0.124], ["N", 0.0, 0.8333, 0.124], ["N", 1.0, 0.3333, 0.124], ["Ga", 0.1667, 0.6667, 0.1656], ["Ga", 0.3333, 1.0, 0.1656], ["Ga", 0.1667, 0.1667, 0.1656], ["Ga", 0.3333, 0.5, 0.1656], ["Ga", 0.5, 0.8333, 0.1656], ["Ga", 0.5, 0.3333, 0.1656], ["Ga", 0.6667, 0.6667, 0.1656], ["Ga", 0.8333, 1.0, 0.1656], ["Ga", 0.6667, 0.1667, 0.1656], ["Ga", 0.8333, 0.5, 0.1656], ["Ga", 0.0, 0.8333, 0.1656], ["Ga", 1.0, 0.3333, 0.1656], ["N", 0.0, 0.5, 0.1792], ["N", 0.1667, 0.8333, 0.1792], ["N", 0.0, 0.0, 0.1792], ["N", 0.1667, 0.3333, 0.1792], ["N", 0.3333, 0.6667, 0.1792], ["N", 0.3333, 0.1667, 0.1792], ["N", 0.5, 0.5, 0.1792], ["N", 0.6667, 0.8333, 0.1792], ["N", 0.5, 0.0, 0.1792], ["N", 0.6667, 0.3333, 0.1792], ["N", 0.8333, 0.6667, 0.1792], ["N", 0.8333, 0.1667, 0.1792], ["Ga", 0.0, 0.5, 0.2208], ["Ga", 0.1667, 0.8333, 0.2208], ["Ga", 0.0, 0.0, 0.2208], ["Ga", 0.1667, 0.3333, 0.2208], ["Ga", 0.3333, 0.6667, 0.2208], ["Ga", 0.3333, 0.1667, 0.2208], ["Ga", 0.5, 0.5, 0.2208], ["Ga", 0.6667, 0.8333, 0.2208], ["Ga", 0.5, 0.0, 0.2208], ["Ga", 0.6667, 0.3333, 0.2208], ["Ga", 0.8333, 0.6667, 0.2208], ["Ga", 0.8333, 0.1667, 0.2208], ["N", 0.1667, 0.6667, 0.2344], ["N", 0.3333, 1.0, 0.2344], ["N", 0.1667, 0.1667, 0.2344], ["N", 0.3333, 0.5, 0.2344], ["N", 0.5, 0.8333, 0.2344], ["N", 0.5, 0.3333, 0.2344], ["N", 0.6667, 0.6667, 0.2344], ["N", 0.8333, 1.0, 0.2344], ["N", 0.6667, 0.1667, 0.2344], ["N", 0.8333, 0.5, 0.2344], ["N", 0.0, 0.8333, 0.2344], ["N", 1.0, 0.3333, 0.2344], ["H", 0.3333, 1.0, 0.256], ["H", 0.1667, 0.1667, 0.256], ["H", 0.3333, 0.5, 0.256], ["H", 0.5, 0.8333, 0.256], ["H", 0.6667, 0.6667, 0.256], ["H", 0.6667, 0.1667, 0.256], ["H", 0.8333, 0.5, 0.256], ["H", 0.0, 0.8333, 0.256], ["H", 1.0, 0.3333, 0.256], ["O", 0.4185, 0.0088, 0.9077], ["O", 0.0015, 0.0042, 0.9573], ["O", 0.3563, 0.3821, 0.682], ["O", 0.0062, 0.5229, 0.6346], ["Zr", 0.3595, 0.2189, 0.8023], ["O", 0.8137, 0.0596, 0.8968], ["Zr", 0.6496, 0.1519, 0.8199], ["Zr", 0.1505, 0.6771, 0.6609], ["O", 0.1491, 0.1658, 0.7461], ["O", 0.4531, 0.7299, 0.7558], ["O", 0.3658, 0.5919, 0.8206], ["O", 0.825, 0.1828, 0.6372], ["O", 0.5265, 0.1932, 0.795], ["O", 0.23, 0.0141, 0.796], ["Zr", 0.9613, 0.6687, 0.7187], ["O", 0.3759, 0.1326, 0.6876], ["Zr", 0.1921, 0.0015, 0.6638], ["Zr", 0.4546, 0.034, 0.7168], ["O", 0.3216, 0.1609, 0.6353], ["O", 0.9612, 0.5439, 0.8475], ["O", 0.1835, 0.3679, 0.6377], ["O", 0.4741, 0.4939, 0.7364], ["O", 0.2441, 0.7995, 0.8587], ["Zr", 0.6154, 0.0673, 0.8862], ["Zr", 0.6452, 0.6186, 0.9349], ["O", 0.7888, 0.8531, 0.8493], ["O", 0.1103, 0.0909, 0.6889], ["Zr", 0.8019, 0.9864, 0.9394], ["Dy", 0.9562, 0.9858, 0.7247], ["Zr", 0.8861, 0.0162, 0.8257], ["O", 0.8083, 0.3563, 0.7407], ["O", 0.9883, 0.4821, 0.9603], ["O", 0.2584, 0.6073, 0.6897], ["Zr", 0.6401, 0.6074, 0.7118], ["O", 0.6131, 0.0534, 0.7407], ["O", 0.666, 0.3278, 0.9622], ["Zr", 0.2815, 0.6719, 0.7317], ["O", 0.1284, 0.9936, 0.908], ["O", 0.743, 0.807, 0.7409], ["Dy", 0.0085, 0.1885, 0.6616], ["Zr", 0.666, 0.8118, 0.8835], ["O", 0.2525, 0.6703, 0.9101], ["O", 0.4633, 0.8941, 0.6908], ["O", 0.2349, 0.4915, 0.7513], ["O", 0.9856, 0.6615, 0.9086], ["O", 0.1489, 0.8292, 0.6897], ["O", 0.0144, 0.8403, 0.7466], ["O", 0.5413, 0.8718, 0.8621], ["Dy", 0.0764, 0.2911, 0.7664], ["O", 0.779, 0.1917, 0.8564], ["O", 0.3303, 0.67, 0.9619], ["O", 0.4873, 0.2211, 0.7398], ["O", 0.995, 0.988, 0.6385], ["Zr", 0.4349, 0.55, 0.7767], ["O", 0.1849, 0.3207, 0.9621], ["Dy", 0.6513, 0.9172, 0.7684], ["O", 0.04, 0.1877, 0.8465], ["Zr", 0.3653, 0.5424, 0.6601], ["Zr", 0.6208, 0.9929, 0.662], ["O", 0.5066, 0.0108, 0.6336], ["O", 0.313, 0.8829, 0.7436], ["O", 0.7765, 0.0804, 0.8037], ["Zr", 0.1942, 0.1746, 0.9341], ["O", 0.5291, 0.4232, 0.7858], ["O", 0.854, 0.7579, 0.696], ["O", 0.5037, 0.4981, 0.962], ["Zr", 0.9672, 0.2597, 0.8804], ["O", 0.3168, 0.2457, 0.8418], ["O", 0.1703, 0.8407, 0.6351], ["O", 0.4826, 0.483, 0.6339], ["O", 0.5772, 0.6786, 0.6785], ["O", 0.1653, 0.8334, 0.9574], ["O", 0.6563, 0.1675, 0.6872], ["O", 0.0686, 0.3945, 0.8074], ["O", 0.509, 0.9379, 0.8058], ["O", 0.3744, 0.2276, 0.9103], ["O", 0.9682, 0.4161, 0.9047], ["O", 0.0913, 0.6411, 0.7448], ["O", 0.8102, 0.9983, 0.6837], ["Zr", 0.8132, 0.739, 0.7756], ["O", 0.8122, 0.8199, 0.9154], ["Zr", 0.3767, 0.7836, 0.8299], ["O", 0.105, 0.2636, 0.9098], ["O", 0.9518, 0.6845, 0.7929], ["Zr", 0.8247, 0.4398, 0.9306], ["Dy", 0.3105, 0.0769, 0.8753], ["O", 0.4793, 0.0097, 0.9616], ["Zr", 0.1612, 0.8352, 0.7753], ["O", 0.7846, 0.3584, 0.7996], ["Dy", 0.3283, 0.264, 0.7205], ["Zr", 0.7921, 0.8168, 0.659], ["Zr", 0.7987, 0.2001, 0.7199], ["Zr", 0.4903, 0.329, 0.6587], ["O", 0.9488, 0.3017, 0.6905], ["O", 0.6656, 0.863, 0.6344], ["O", 0.3132, 0.667, 0.6354], ["O", 0.6795, 0.2331, 0.9131], ["Zr", 0.9825, 0.526, 0.8083], ["O", 0.1488, 0.4597, 0.8654], ["O", 0.6292, 0.7062, 0.7909], ["O", 0.5103, 0.1104, 0.854], ["O", 0.841, 0.6639, 0.9592], ["O", 0.3321, 0.163, 0.9631], ["O", 0.9718, 0.5641, 0.6859], ["Zr", 0.1005, 0.6242, 0.8794], ["Dy", 0.825, 0.3742, 0.6623], ["Zr", 0.6505, 0.3525, 0.7651], ["O", 0.7691, 0.5753, 0.7444], ["O", 0.6368, 0.4465, 0.6888], ["Zr", 0.4981, 0.1836, 0.9377], ["O", 0.828, 0.1449, 0.9615], ["O", 0.6928, 0.4896, 0.9153], ["Zr", 0.0065, 0.8199, 0.9327], ["O", 0.2682, 0.3405, 0.7927], ["O", 0.9154, 0.9393, 0.7907], ["O", 0.8146, 0.6895, 0.6344], ["O", 0.5851, 0.9011, 0.9182], ["O", 0.201, 0.711, 0.8017], ["Dy", 0.1563, 0.4724, 0.9366], ["O", 0.882, 0.1167, 0.7459], ["Zr", 0.216, 0.389, 0.8332], ["O", 0.647, 0.3384, 0.6343], ["O", 0.545, 0.6316, 0.8998], ["O", 0.6779, 0.8148, 0.9625], ["Zr", 0.387, 0.832, 0.9347]]}, "structure_after_r2scan": {"lattice_angstrom": [[9.567, 5.524, 0.0], [-9.567, 5.524, 0.0], [0.0, 0.0, 47.061]], "sites_fractional": [["Ga", 0.001, 0.5018, 0.5945], ["Ga", 0.166, 0.8343, 0.5947], ["Ga", 0.0002, 0.0011, 0.5949], ["Ga", 0.1677, 0.3405, 0.596], ["Ga", 0.3311, 0.6691, 0.596], ["Ga", 0.33, 0.1643, 0.5951], ["Ga", 0.4989, 0.5008, 0.5955], ["Ga", 0.6678, 0.8354, 0.597], ["Ga", 0.5027, 0.9987, 0.5992], ["Ga", 0.6638, 0.3331, 0.596], ["Ga", 0.8339, 0.6689, 0.5966], ["Ga", 0.8369, 0.1695, 0.5973], ["N", 0.1667, 0.6689, 0.5816], ["N", 0.3372, 0.0003, 0.5831], ["N", 0.1666, 0.1708, 0.5826], ["N", 0.335, 0.5046, 0.5822], ["N", 0.5007, 0.8335, 0.5833], ["N", 0.4978, 0.3329, 0.5825], ["N", 0.6658, 0.6676, 0.583], ["N", 0.8332, 0.0019, 0.5827], ["N", 0.6671, 0.1669, 0.5839], ["N", 0.8307, 0.5003, 0.5829], ["N", 0.0004, 0.8348, 0.5817], ["N", 0.0003, 0.3353, 0.5817], ["Ga", 0.167, 0.667, 0.5406], ["Ga", 0.3348, 0.9999, 0.5414], ["Ga", 0.1666, 0.1675, 0.5411], ["Ga", 0.3335, 0.5008, 0.541], ["Ga", 0.5003, 0.8336, 0.5417], ["Ga", 0.4999, 0.3334, 0.541], ["Ga", 0.6667, 0.6673, 0.5414], ["Ga", 0.833, 0.0005, 0.5413], ["Ga", 0.6666, 0.1661, 0.5419], ["Ga", 0.8328, 0.5002, 0.5412], ["Ga", 0.9999, 0.8333, 0.5407], ["Ga", 0.9998, 0.3331, 0.5409], ["N", 0.0, 0.5, 0.5274], ["N", 0.1667, 0.8333, 0.5274], ["N", 0.0, 0.0, 0.5274], ["N", 0.1667, 0.3333, 0.5274], ["N", 0.3333, 0.6667, 0.5274], ["N", 0.3333, 0.1667, 0.5274], ["N", 0.5, 0.5, 0.5274], ["N", 0.6667, 0.8333, 0.5274], ["N", 0.5, 0.0, 0.5274], ["N", 0.6667, 0.3333, 0.5274], ["N", 0.8333, 0.6667, 0.5274], ["N", 0.8333, 0.1667, 0.5274], ["Ga", 0.0, 0.5, 0.4858], ["Ga", 0.1667, 0.8333, 0.4858], ["Ga", 0.0, 0.0, 0.4858], ["Ga", 0.1667, 0.3333, 0.4858], ["Ga", 0.3333, 0.6667, 0.4858], ["Ga", 0.3333, 0.1667, 0.4858], ["Ga", 0.5, 0.5, 0.4858], ["Ga", 0.6667, 0.8333, 0.4858], ["Ga", 0.5, 0.0, 0.4858], ["Ga", 0.6667, 0.3333, 0.4858], ["Ga", 0.8333, 0.6667, 0.4858], ["Ga", 0.8333, 0.1667, 0.4858], ["N", 0.1667, 0.6667, 0.4722], ["N", 0.3333, 1.0, 0.4722], ["N", 0.1667, 0.1667, 0.4722], ["N", 0.3333, 0.5, 0.4722], ["N", 0.5, 0.8333, 0.4722], ["N", 0.5, 0.3333, 0.4722], ["N", 0.6667, 0.6667, 0.4722], ["N", 0.8333, 1.0, 0.4722], ["N", 0.6667, 0.1667, 0.4722], ["N", 0.8333, 0.5, 0.4722], ["N", 0.0, 0.8333, 0.4722], ["N", 1.0, 0.3333, 0.4722], ["Ga", 0.1667, 0.6667, 0.4306], ["Ga", 0.3333, 1.0, 0.4306], ["Ga", 0.1667, 0.1667, 0.4306], ["Ga", 0.3333, 0.5, 0.4306], ["Ga", 0.5, 0.8333, 0.4306], ["Ga", 0.5, 0.3333, 0.4306], ["Ga", 0.6667, 0.6667, 0.4306], ["Ga", 0.8333, 1.0, 0.4306], ["Ga", 0.6667, 0.1667, 0.4306], ["Ga", 0.8333, 0.5, 0.4306], ["Ga", 0.0, 0.8333, 0.4306], ["Ga", 1.0, 0.3333, 0.4306], ["N", 0.0, 0.5, 0.417], ["N", 0.1667, 0.8333, 0.417], ["N", 0.0, 0.0, 0.417], ["N", 0.1667, 0.3333, 0.417], ["N", 0.3333, 0.6667, 0.417], ["N", 0.3333, 0.1667, 0.417], ["N", 0.5, 0.5, 0.417], ["N", 0.6667, 0.8333, 0.417], ["N", 0.5, 0.0, 0.417], ["N", 0.6667, 0.3333, 0.417], ["N", 0.8333, 0.6667, 0.417], ["N", 0.8333, 0.1667, 0.417], ["Ga", 0.0, 0.5, 0.3754], ["Ga", 0.1667, 0.8333, 0.3754], ["Ga", 0.0, 0.0, 0.3754], ["Ga", 0.1667, 0.3333, 0.3754], ["Ga", 0.3333, 0.6667, 0.3754], ["Ga", 0.3333, 0.1667, 0.3754], ["Ga", 0.5, 0.5, 0.3754], ["Ga", 0.6667, 0.8333, 0.3754], ["Ga", 0.5, 0.0, 0.3754], ["Ga", 0.6667, 0.3333, 0.3754], ["Ga", 0.8333, 0.6667, 0.3754], ["Ga", 0.8333, 0.1667, 0.3754], ["N", 0.1667, 0.6667, 0.3618], ["N", 0.3333, 1.0, 0.3618], ["N", 0.1667, 0.1667, 0.3618], ["N", 0.3333, 0.5, 0.3618], ["N", 0.5, 0.8333, 0.3618], ["N", 0.5, 0.3333, 0.3618], ["N", 0.6667, 0.6667, 0.3618], ["N", 0.8333, 1.0, 0.3618], ["N", 0.6667, 0.1667, 0.3618], ["N", 0.8333, 0.5, 0.3618], ["N", 0.0, 0.8333, 0.3618], ["N", 1.0, 0.3333, 0.3618], ["H", 0.3333, 1.0, 0.3402], ["H", 0.1667, 0.1667, 0.3402], ["H", 0.3333, 0.5, 0.3402], ["H", 0.5, 0.8333, 0.3402], ["H", 0.6667, 0.6667, 0.3402], ["H", 0.6667, 0.1667, 0.3402], ["H", 0.8333, 0.5, 0.3402], ["H", 0.0, 0.8333, 0.3402], ["H", 1.0, 0.3333, 0.3402], ["Ga", 0.9974, 0.4978, 0.9995], ["Ga", 0.1668, 0.8321, 0.9974], ["Ga", 0.9989, 0.9996, 0.9988], ["Ga", 0.1688, 0.3306, 0.0007], ["Ga", 0.3327, 0.665, 0.0008], ["Ga", 0.3312, 0.1638, 0.0021], ["Ga", 0.4977, 0.4971, 0.0001], ["Ga", 0.6656, 0.8283, 0.0012], ["Ga", 0.4988, 0.0011, 0.0007], ["Ga", 0.6655, 0.3327, 0.0013], ["Ga", 0.8321, 0.6648, 0.9991], ["Ga", 0.833, 0.1658, 1.0], ["N", 0.1643, 0.6658, 0.0129], ["N", 0.3299, 0.9956, 0.014], ["N", 0.1634, 0.1624, 0.0141], ["N", 0.3328, 0.4993, 0.0141], ["N", 0.5002, 0.8337, 0.0133], ["N", 0.4982, 0.3311, 0.0143], ["N", 0.6667, 0.6629, 0.0141], ["N", 0.8335, 0.998, 0.0135], ["N", 0.6667, 0.1657, 0.0139], ["N", 0.8329, 0.4998, 0.0135], ["N", 0.0002, 0.8331, 0.012], ["N", 0.0008, 0.3323, 0.0132], ["Ga", 0.166, 0.667, 0.0546], ["Ga", 0.3322, 0.9986, 0.0552], ["Ga", 0.1656, 0.1658, 0.0554], ["Ga", 0.3335, 0.5, 0.0553], ["Ga", 0.5001, 0.8336, 0.0551], ["Ga", 0.5, 0.3335, 0.0555], ["Ga", 0.667, 0.6659, 0.0552], ["Ga", 0.834, 0.9999, 0.055], ["Ga", 0.6668, 0.1664, 0.0552], ["Ga", 0.8336, 0.5005, 0.055], ["Ga", 0.0004, 0.8335, 0.0542], ["Ga", 0.0002, 0.3334, 0.0548], ["N", 0.0, 0.5, 0.0688], ["N", 0.1667, 0.8333, 0.0688], ["N", 0.0, 0.0, 0.0688], ["N", 0.1667, 0.3333, 0.0688], ["N", 0.3333, 0.6667, 0.0688], ["N", 0.3333, 0.1667, 0.0688], ["N", 0.5, 0.5, 0.0688], ["N", 0.6667, 0.8333, 0.0688], ["N", 0.5, 0.0, 0.0688], ["N", 0.6667, 0.3333, 0.0688], ["N", 0.8333, 0.6667, 0.0688], ["N", 0.8333, 0.1667, 0.0688], ["Ga", 0.0, 0.5, 0.1104], ["Ga", 0.1667, 0.8333, 0.1104], ["Ga", 0.0, 0.0, 0.1104], ["Ga", 0.1667, 0.3333, 0.1104], ["Ga", 0.3333, 0.6667, 0.1104], ["Ga", 0.3333, 0.1667, 0.1104], ["Ga", 0.5, 0.5, 0.1104], ["Ga", 0.6667, 0.8333, 0.1104], ["Ga", 0.5, 0.0, 0.1104], ["Ga", 0.6667, 0.3333, 0.1104], ["Ga", 0.8333, 0.6667, 0.1104], ["Ga", 0.8333, 0.1667, 0.1104], ["N", 0.1667, 0.6667, 0.124], ["N", 0.3333, 1.0, 0.124], ["N", 0.1667, 0.1667, 0.124], ["N", 0.3333, 0.5, 0.124], ["N", 0.5, 0.8333, 0.124], ["N", 0.5, 0.3333, 0.124], ["N", 0.6667, 0.6667, 0.124], ["N", 0.8333, 1.0, 0.124], ["N", 0.6667, 0.1667, 0.124], ["N", 0.8333, 0.5, 0.124], ["N", 0.0, 0.8333, 0.124], ["N", 1.0, 0.3333, 0.124], ["Ga", 0.1667, 0.6667, 0.1656], ["Ga", 0.3333, 1.0, 0.1656], ["Ga", 0.1667, 0.1667, 0.1656], ["Ga", 0.3333, 0.5, 0.1656], ["Ga", 0.5, 0.8333, 0.1656], ["Ga", 0.5, 0.3333, 0.1656], ["Ga", 0.6667, 0.6667, 0.1656], ["Ga", 0.8333, 1.0, 0.1656], ["Ga", 0.6667, 0.1667, 0.1656], ["Ga", 0.8333, 0.5, 0.1656], ["Ga", 0.0, 0.8333, 0.1656], ["Ga", 1.0, 0.3333, 0.1656], ["N", 0.0, 0.5, 0.1792], ["N", 0.1667, 0.8333, 0.1792], ["N", 0.0, 0.0, 0.1792], ["N", 0.1667, 0.3333, 0.1792], ["N", 0.3333, 0.6667, 0.1792], ["N", 0.3333, 0.1667, 0.1792], ["N", 0.5, 0.5, 0.1792], ["N", 0.6667, 0.8333, 0.1792], ["N", 0.5, 0.0, 0.1792], ["N", 0.6667, 0.3333, 0.1792], ["N", 0.8333, 0.6667, 0.1792], ["N", 0.8333, 0.1667, 0.1792], ["Ga", 0.0, 0.5, 0.2208], ["Ga", 0.1667, 0.8333, 0.2208], ["Ga", 0.0, 0.0, 0.2208], ["Ga", 0.1667, 0.3333, 0.2208], ["Ga", 0.3333, 0.6667, 0.2208], ["Ga", 0.3333, 0.1667, 0.2208], ["Ga", 0.5, 0.5, 0.2208], ["Ga", 0.6667, 0.8333, 0.2208], ["Ga", 0.5, 0.0, 0.2208], ["Ga", 0.6667, 0.3333, 0.2208], ["Ga", 0.8333, 0.6667, 0.2208], ["Ga", 0.8333, 0.1667, 0.2208], ["N", 0.1667, 0.6667, 0.2344], ["N", 0.3333, 1.0, 0.2344], ["N", 0.1667, 0.1667, 0.2344], ["N", 0.3333, 0.5, 0.2344], ["N", 0.5, 0.8333, 0.2344], ["N", 0.5, 0.3333, 0.2344], ["N", 0.6667, 0.6667, 0.2344], ["N", 0.8333, 1.0, 0.2344], ["N", 0.6667, 0.1667, 0.2344], ["N", 0.8333, 0.5, 0.2344], ["N", 0.0, 0.8333, 0.2344], ["N", 1.0, 0.3333, 0.2344], ["H", 0.3333, 1.0, 0.256], ["H", 0.1667, 0.1667, 0.256], ["H", 0.3333, 0.5, 0.256], ["H", 0.5, 0.8333, 0.256], ["H", 0.6667, 0.6667, 0.256], ["H", 0.6667, 0.1667, 0.256], ["H", 0.8333, 0.5, 0.256], ["H", 0.0, 0.8333, 0.256], ["H", 1.0, 0.3333, 0.256], ["O", 0.4124, 0.0061, 0.9077], ["O", 1.0, 0.0039, 0.9573], ["O", 0.29, 0.3361, 0.6789], ["O", 0.002, 0.5129, 0.6334], ["Zr", 0.3497, 0.2156, 0.8012], ["O", 0.8054, 0.054, 0.8953], ["Zr", 0.6422, 0.1488, 0.8203], ["Zr", 0.1426, 0.6668, 0.6608], ["O", 0.1446, 0.1744, 0.7388], ["O", 0.442, 0.7383, 0.7577], ["O", 0.3531, 0.5901, 0.8199], ["O", 0.8642, 0.1944, 0.6359], ["O", 0.5205, 0.1974, 0.7969], ["O", 0.2144, 0.0139, 0.7928], ["Zr", 0.919, 0.6129, 0.7218], ["O", 0.3759, 0.1343, 0.6884], ["Zr", 0.2046, 0.9888, 0.6637], ["Zr", 0.4524, 0.038, 0.7182], ["O", 0.3244, 0.1533, 0.6347], ["O", 0.954, 0.5414, 0.8472], ["O", 0.1766, 0.3681, 0.6346], ["O", 0.463, 0.5118, 0.7358], ["O", 0.2382, 0.7983, 0.8586], ["Zr", 0.6084, 0.0638, 0.886], ["Zr", 0.6442, 0.6208, 0.9344], ["O", 0.7946, 0.8503, 0.8485], ["O", 0.0557, 0.006, 0.6844], ["Zr", 0.7974, 0.9853, 0.9385], ["Dy", 0.9474, 0.9769, 0.7257], ["Zr", 0.8869, 0.0109, 0.824], ["O", 0.8095, 0.3831, 0.7344], ["O", 0.9837, 0.4799, 0.9603], ["O", 0.2393, 0.5904, 0.6888], ["Zr", 0.628, 0.632, 0.7109], ["O", 0.613, 0.0785, 0.7452], ["O", 0.6606, 0.3251, 0.9621], ["Zr", 0.286, 0.6897, 0.7293], ["O", 0.1255, 0.9918, 0.908], ["O", 0.7281, 0.8067, 0.7402], ["Dy", 0.0369, 0.1945, 0.6624], ["Zr", 0.668, 0.8143, 0.8819], ["O", 0.2471, 0.6673, 0.9097], ["O", 0.4554, 0.8644, 0.7021], ["O", 0.2307, 0.5015, 0.7501], ["O", 0.9815, 0.6615, 0.9083], ["O", 0.192, 0.8321, 0.6879], ["O", 0.987, 0.8141, 0.7453], ["O", 0.5405, 0.8715, 0.8611], ["Dy", 0.0784, 0.2986, 0.763], ["O", 0.7708, 0.1976, 0.857], ["O", 0.3251, 0.6681, 0.9616], ["O", 0.4806, 0.2211, 0.7407], ["O", 0.0078, 0.003, 0.6344], ["Zr", 0.4227, 0.5557, 0.7762], ["O", 0.1833, 0.3215, 0.9618], ["Dy", 0.6448, 0.922, 0.7687], ["O", 0.0297, 0.1862, 0.8455], ["Zr", 0.3437, 0.5251, 0.6604], ["Zr", 0.6003, 0.9262, 0.669], ["O", 0.5156, 0.9775, 0.6377], ["O", 0.3048, 0.8908, 0.7447], ["O", 0.7659, 0.07, 0.8056], ["Zr", 0.1893, 0.1738, 0.9339], ["O", 0.5159, 0.4193, 0.784], ["O", 0.834, 0.7271, 0.6959], ["O", 0.5045, 0.5016, 0.9618], ["Zr", 0.9586, 0.2576, 0.8797], ["O", 0.3043, 0.2382, 0.8407], ["O", 0.1646, 0.8321, 0.6341], ["O", 0.4769, 0.4773, 0.6351], ["O", 0.5367, 0.6854, 0.6801], ["O", 0.1622, 0.8318, 0.9575], ["O", 0.6443, 0.1302, 0.6887], ["O", 0.061, 0.3917, 0.8056], ["O", 0.4998, 0.9391, 0.8057], ["O", 0.3696, 0.226, 0.9102], ["O", 0.9641, 0.4155, 0.9046], ["O", 0.0874, 0.6417, 0.7433], ["O", 0.7977, 0.9773, 0.686], ["Zr", 0.7975, 0.7306, 0.7752], ["O", 0.8119, 0.8214, 0.9151], ["Zr", 0.3675, 0.7832, 0.8292], ["O", 0.0927, 0.2565, 0.91], ["O", 0.9323, 0.6712, 0.7921], ["Zr", 0.8187, 0.4362, 0.9304], ["Dy", 0.3047, 0.0758, 0.8751], ["O", 0.4758, 0.0072, 0.9615], ["Zr", 0.1444, 0.8295, 0.7735], ["O", 0.7817, 0.3527, 0.7969], ["Dy", 0.3489, 0.2935, 0.7202], ["Zr", 0.8475, 0.8427, 0.6586], ["Zr", 0.7925, 0.2017, 0.7202], ["Zr", 0.4836, 0.3213, 0.6578], ["O", 0.947, 0.2861, 0.6912], ["O", 0.689, 0.8518, 0.6364], ["O", 0.3091, 0.6606, 0.6356], ["O", 0.674, 0.2298, 0.9133], ["Zr", 0.9768, 0.5239, 0.8079], ["O", 0.1382, 0.4544, 0.8645], ["O", 0.6192, 0.7084, 0.7908], ["O", 0.5013, 0.1043, 0.8542], ["O", 0.8384, 0.6642, 0.9591], ["O", 0.3279, 0.161, 0.9629], ["O", 0.9576, 0.5549, 0.6847], ["Zr", 0.0935, 0.6215, 0.8791], ["Dy", 0.8353, 0.3508, 0.6592], ["Zr", 0.6428, 0.3528, 0.7654], ["O", 0.7352, 0.5628, 0.7458], ["O", 0.573, 0.4373, 0.6921], ["Zr", 0.4925, 0.1798, 0.9376], ["O", 0.8264, 0.1427, 0.9614], ["O", 0.6882, 0.4876, 0.9154], ["Zr", 0.0042, 0.8193, 0.9327], ["O", 0.2569, 0.3362, 0.791], ["O", 0.9083, 0.9365, 0.7877], ["O", 0.8379, 0.6957, 0.6347], ["O", 0.5808, 0.8992, 0.918], ["O", 0.1876, 0.712, 0.8018], ["Dy", 0.149, 0.4697, 0.9363], ["O", 0.873, 0.1172, 0.7462], ["Zr", 0.2047, 0.3848, 0.8318], ["O", 0.6467, 0.3308, 0.6362], ["O", 0.5475, 0.6349, 0.8989], ["O", 0.677, 0.8163, 0.9623], ["Zr", 0.3822, 0.829, 0.9342]]}, "definitions": "The barrier for holes is the channel's valence edge less the insulator's, and that for electrons is the insulator's conduction edge less the channel's. By our own rule, the glass's valence edge passes over one filled level for every 20 anions, which in oxides usually puts it 0.2 to 0.7 eV under the highest, and with nitrogen can put it further. Its conduction edge passes over up to as many empty levels that are spread over fewer than ten atoms.", "run_times": ["r²SCAN and HSE06 on the channel's crystal in our DFT code (4 atoms): 11 s on 16 vCPUs (Intel Xeon).", "melt, quench and vibrations of the glass with PET-MAD, 6 runs (87 atoms): 857 to 2,019 s each on 4 vCPUs (AMD EPYC, Intel Xeon).", "r²SCAN relaxation of the glass in our DFT code, 6 runs (87 atoms): 115 to 360 s each on 16 vCPUs (AMD EPYC, Intel Xeon).", "levels of the glass in our DFT code, once with HSE06 and twice with dielectric-dependent PBE0, 6 runs (87 atoms): 137 to 393 s each on 16 vCPUs (AMD EPYC, Intel Xeon).", "melt and quench of the insulator on the channel with PET-MAD, 10 runs (293 atoms): 800 to 1,770 s each on 16 vCPUs (AMD EPYC, Intel Xeon).", "r²SCAN relaxation of the stack in our DFT code, 10 runs (383 atoms): 361 to 1,675 s each on 16 vCPUs (AMD EPYC, Intel Xeon)."]}